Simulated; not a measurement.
{"formula": "HfNiSn", "space_group": "F-43m", "property": "point defect", "of": {"defect": "Hf vacancy"}, "method": {"name": "HSE06 supercell at one k-point, with the atoms held where r²SCAN left them after a search in PBEsol, and corrected for its size", "program": "VASP 6.6.1, with our DFT code for the band gap and the permittivities, our DFT code for the step to the valence-band top, and pydefect 0.10.1 for the correction", "known_error": "This sort of defect wasn't checked systematically, but donors' levels deeper than 0.1 eV were 0.3 eV from measured ones on average, and anion vacancies' 0.5 eV. Any check of this hybrid's levels against measurement, here or in the notes, used r²SCAN's step from the supercell's highest filled level to the valence-band top. None was repeated with the hybrid's own step, which is used here. That step is calculated in our DFT code, and is taken to be the same in VASP."}, "notes": ["Each charge's spin was chosen at a k-point that splits degenerate levels, and in PBEsol unless another came close there, so a higher one may be the true one.", "The remaining notes are on the crystal's structure and ground state.", "In an intermetallic compound, boride, carbide or silicide of a transition metal, the gap in r²SCAN can be too wide as well as too narrow."], "caution": "Some of these results are doubtful; see the notes after them.", "structure": {"cell": {"a": 6.077}, "sites": [["Hf", "4a", 0, 0, 0], ["Ni", "4c", 0.25, 0.25, 0.25], ["Sn", "4b", 0.5, 0.5, 0.5]], "relaxed_in": "r²SCAN", "starting_structure": "a calculated one from the Materials Project"}, "values": {"host_band_gap_eV": 0.46, "stable_charges": [0, -1, -2], "further_charges_may_be_stable": true, "transition_levels": [{"charges": "0/-1", "above_valence_band_eV": null, "below_conduction_band_eV": null}, {"charges": "-1/-2", "above_valence_band_eV": null, "below_conduction_band_eV": null}]}, "ground_state": {"method": "r²SCAN", "program": "our DFT code", "energy_above_hull_meV_per_atom": 0, "magnetic_order": "none"}, "notes_on_the_results": {"notes": ["Charges from +2 to −4 were calculated, in a supercell of 48 atoms whose images lie 10.5 Å apart. There, at one mean-value k-point, away from Γ, VASP relaxed 17 defect structures with PBEsol, and then, with r²SCAN, the best at each charge that the defect held. A relaxation stops, often at its first step in the second functional, once it is predicted to gain under 4 meV more in the first or 8 meV in the second, and that gain is counted. One that runs out of steps may have up to 50 meV left. The size correction (after Kumagai and Oba) uses a static permittivity of 23.", "VASP then ran HSE06 on seven of the defect's structures and on the perfect cell, with the atoms held. Those are the states that were stable in r²SCAN or might become so, and the hybrid hasn't tested any other charge. The valence-band top is the perfect cell's highest level, moved by HSE06's own step from its k-point to the true top, and the gap of 0.5 eV is HSE06's by our DFT code. These values leave out spin–orbit coupling, which narrows the ground state's gap by 0.07 eV. The step from the perfect cell's highest filled level to the valence-band top is 0.33 eV, by two HSE06 runs in our DFT code on r²SCAN's structures: the perfect supercell at its one k-point, and the crystal's own cell on a k-mesh. Having only one k-point shifts that level, usually downwards through the exact exchange, and counting the step from it cancels that error.", "A carrier that is widely spread in r²SCAN isn't shown to be localised in the hybrid. In so small a cell its exchange with itself and the size correction then make its level too deep, so that isn't settled. In our tests such acceptors came out 0.15 to 0.35 eV deeper than measured.", "A charge of −3 isn't counted, since its last carriers may belong to the host, and stay near the defect only in so small a cell. But it may be a real state of the defect.", "As the Fermi level rises through the gap, the defect's charge seems to go from 0 to −1, then −2, then −3. (0/−1) isn't settled, and came out 0.11 eV above the valence-band top and 0.35 eV below the conduction-band bottom. (−1/−2) isn't settled, and came out 0.38 eV above the valence-band top and 0.09 eV below the conduction-band bottom. (−2/−3) isn't settled, and came out 0.45 eV above the valence-band top and 0.01 eV below the conduction-band bottom. No positive state was found to be stable in the gap (though the crossing (+1/0) lies only 0.05 eV inside the valence band).", "Counting from the valence-band top, the study from r²SCAN's energies, in the same gap, has (0/−1) at 0.07 eV; (−1/−2) at 0.43 eV. Not all of that study's levels are settled.", "At a charge of 0, with two unpaired electrons and 79% of the atoms' spin on four Ni, its 4 nearest Ni (at first 2.63 Å away) move by under 0.05 Å on average, and its 6 nearest Sn (at first 3.04 Å away) move about 0.05 Å inwards. At a charge of −1, with three unpaired electrons and 60% of the atoms' spin on four Ni, its 4 nearest Ni (at first 2.63 Å away) move by under 0.05 Å on average, and its 6 nearest Sn (at first 3.04 Å away) move about 0.05 Å inwards. At a charge of −2, with two unpaired electrons and 46% of the atoms' spin on three Ni and four Hf, its 4 nearest Ni (at first 2.63 Å away) move about 0.1 Å outwards, and its 6 nearest Sn (at first 3.04 Å away) move about 0.1 Å inwards. At a charge of −3, with one unpaired electron, its 4 nearest Ni (at first 2.63 Å away) move about 0.1 Å outwards, and its 6 nearest Sn (at first 3.04 Å away) move about 0.1 Å inwards.", "This method has missed carriers that trap themselves on low-spin Co in its oxides, so it may miss one on Ni here, and a level near a band edge may in truth be deeper. That near the conduction-band bottom, and at so high a charge, (−1/−2) and (−2/−3) may not lie in the gap at all, given the error of the correction for the cell's size.", "The remaining notes are on the crystal's structure and ground state.", "Learned potentials relaxed some other structures of this formula and put them higher, and DFT didn't calculate them, so one may still be lower."]}, "run_times": {"this_property": ["Our DFT code, r²SCAN single point (3 atoms, 6×6×6 k-mesh): 5 s on 4 vCPUs (AMD EPYC).", "Our DFT code, HSE06 single point with band energies (3 atoms, 7×7×7 k-mesh, bands at 2 k-points): 20 s on 16 vCPUs (AMD EPYC).", "Our DFT code, r²SCAN single point with band energies (3 atoms, 7×7×7 k-mesh, bands at 4 k-points): 5 s on 4 vCPUs (AMD EPYC).", "Our DFT code, r²SCAN DFPT Γ-point phonons, permittivity and Born charges with their ground state (3 atoms, 7×7×7 k-mesh, further k-points of its own for the field's response): 38 s on 4 vCPUs (Intel Xeon Platinum 8259CL).", "pydefect, finite-size charge corrections, 26 runs: 2 to 3 s each on 4 vCPUs, summing to 58 s.", "Our DFT code, HSE06 single point of the perfect supercell for the step to the valence-band top (48 atoms, 1 k-point): 30 s on 16 vCPUs (Intel Xeon).", "Our DFT code, HSE06 single point with band edges for the step to the valence-band top (3 atoms, 392 k-points): 18 s on 16 vCPUs (Intel Xeon).", "Its runs, timed or not, include those on the perfect crystal, and the semilocal search for the defect's structures."]}}